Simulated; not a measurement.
{"formula": "La2Ti2O7", "space_group": "P2_1", "property": "elastic stiffness", "method": {"name": "r²SCAN, from the stresses under strains of about 1% with the atoms relaxed, at 0 K", "program": "dft", "known_error": "In our tests of r²SCAN on semiconductors and insulators without moments, the bulk modulus was typically 6% from the measured one (167 crystals), and the shear modulus 4%, mostly too high (57)."}, "notes": ["The constants are the independent ones, in Voigt's notation, with x along a and y in the plane of a and b.", "The first three moduli are a polycrystal's, as Hill's means of Reuss's and Voigt's bounds, and they give the sound speeds and the Debye temperature. The hydrostatic bulk modulus is a single crystal's, in the limit of zero pressure. The minimum conductivity is Cahill's estimate of what vibrations alone would carry in the same solid fully disordered, at high temperature, and isn't the crystal's.", "An elastically stable crystal can still have unstable vibrations.", "The remaining notes are on the crystal's structure and ground state.", "In a wide-gap oxide of Ti, V, Nb, Ta, Mo or W, the gap in r²SCAN is typically 0 to 15% below the measured edge of absorption, by our tests."], "values": {"bulk_modulus_GPa": 145, "shear_modulus_GPa": 69.2, "young_modulus_GPa": 179, "poisson_ratio": 0.29, "elastically_stable": true, "elastic_constants_GPa": {"C11": 305, "C12": 143, "C13": 111, "C22": 230, "C23": 71.1, "C33": 186, "C44": 40.0, "C55": 79.2, "C66": 121, "C15": 1.4, "C25": -0.1, "C35": 0.5, "C46": 1.0}, "density_g_per_cm3": 5.76, "hydrostatic_bulk_modulus_GPa": 137, "bulk_modulus_bounds_GPa": [137, 152], "shear_modulus_bounds_GPa": [64.1, 74.3], "universal_anisotropy_index": 0.92, "bulk_over_shear_modulus": 2.09, "young_moduli_along_x_y_z_GPa": [189, 161, 143], "linear_compressibilities_along_x_y_z_per_TPa": [0.51, 2.79, 4.01], "longitudinal_sound_speed_km_per_s": 6.41, "transverse_sound_speed_km_per_s": 3.47, "mean_sound_speed_km_per_s": 3.87, "debye_temperature_K": 493, "minimum_lattice_thermal_conductivity_W_per_m_K": 1.4}, "measured": ["Measured: density 5.78 g/cm³ (monoclinic layered perovskite, theoretical density from unit cell).", "Measured: density 5.6 g/cm³."], "structure": {"cell": {"a": 7.784, "b": 5.563, "c": 13.08, "beta": 98.58}, "sites": [["La", "2a", 0.1475, 0, 0.0819], ["La", "2a", 0.2267, 0.5901, 0.4026], ["La", "2a", 0.2792, 0.0959, 0.6148], ["La", "2a", 0.3504, 0.5433, 0.8892], ["Ti", "2a", 0.0319, 0.5842, 0.6193], ["Ti", "2a", 0.0774, 0.0534, 0.8225], ["Ti", "2a", 0.417, 0.5491, 0.1741], ["Ti", "2a", 0.4725, 0.0855, 0.379], ["O", "2a", 0.0333, 0.3305, 0.5177], ["O", "2a", 0.0297, 0.8954, 0.686], ["O", "2a", 0.0864, 0.7928, 0.9076], ["O", "2a", 0.1033, 0.3856, 0.7265], ["O", "2a", 0.1217, 0.2734, 0.9303], ["O", "2a", 0.1741, 0.6318, 0.1952], ["O", "2a", 0.2233, 0.0504, 0.3925], ["O", "2a", 0.2733, 0.6607, 0.5932], ["O", "2a", 0.3273, 0.0209, 0.8083], ["O", "2a", 0.3835, 0.278, 0.1028], ["O", "2a", 0.4033, 0.7633, 0.0611], ["O", "2a", 0.4381, 0.3998, 0.3154], ["O", "2a", 0.4761, 0.3298, 0.5197], ["O", "2a", 0.4897, 0.8915, 0.2705]], "relaxed_in": "r²SCAN", "starting_structure": "a measured one from the Crystallography Open Database"}, "ground_state": {"method": "r²SCAN", "program": "dft", "energy_above_hull_meV_per_atom": 0, "magnetic_order": "none"}, "run_times": {"this_property": ["r²SCAN relaxation in a fixed cell for the elastic constants, 9 runs (44 atoms, 36 k-points): from 2.5 min (9 steps) to 11 min (10 steps) on 16 vCPUs (AMD EPYC), summing to 52 min."]}}